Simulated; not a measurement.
{"formula": "SrCu2SiS4", "space_group": "I-42m", "property": "effective masses", "method": {"name": "r²SCAN without spin–orbit coupling or phonons, as the bare bands' conductivity masses, averaged over each edge's carriers at 300 K", "program": "The DFT code and BoltzTraP2 26.3.1", "known_error": "In our tests against HSE06 with spin–orbit coupling, r²SCAN's mean masses were 8% off for the electrons of 12 semiconductors and 13% off for the holes of nine, which were mostly too light."}, "notes": ["A carrier's mass is the harmonic mean over directions.", "The distance to the next band is the least at one k-point, among the states within 0.1 eV of the edge.", "Coordinates of k are in the reciprocal axes of the conventional cell.", "The remaining notes are on the crystal's structure and ground state.", "r²SCAN puts Cu's and Ag's filled d levels too high, so such a compound's gap is typically 0.6 to 1.1 eV too narrow, and can close."], "structure": {"cell": {"a": 6.21, "c": 8.189}, "sites": [["Sr", "2a", 0, 0, 0], ["Cu", "4d", 0, 0.5, 0.25], ["Si", "2b", 0, 0, 0.5], ["S", "8i", 0.1953, 0.1953, 0.3467]], "relaxed_in": "r²SCAN", "starting_structure": "a calculated one from the Alexandria database"}, "values": {"electron_mass_mₑ": 0.48, "electron_masses_by_direction_mₑ": {"in the ab plane": 0.48, "along c": 0.49}, "electron_density_of_states_mass_mₑ": 0.57, "effective_density_of_conduction_states_at_300_K_per_cm3": 1.1e+19, "conduction_bottom_at": "zone-boundary point k = (0, 0, 1)", "distance_to_the_next_conduction_band_eV": 1.04, "hole_mass_mₑ": 0.82, "hole_masses_by_direction_mₑ": {"in the ab plane": 0.85, "along c": 0.78}, "hole_density_of_states_mass_mₑ": 1.0, "effective_density_of_valence_states_at_300_K_per_cm3": 2.5e+19, "valence_top_at": "zone-boundary point k = (0, 0, 1)", "distance_to_the_next_valence_band_eV": 0.74}, "ground_state": {"method": "r²SCAN", "program": "dft", "energy_above_hull_meV_per_atom": 31, "magnetic_order": "none"}, "run_times": {"this_property": ["r²SCAN single point with band energies, 2 runs (8 atoms, 75 k-points): 14 s (bands at 40 k-points) and 15 s (bands at 39 k-points) on 4 vCPUs (AMD EPYC).", "r²SCAN single point with band energies, 4 runs (8 atoms, 75 k-points): from 14 s (bands at 233 k-points) to 19 s (bands at 320 k-points) on 16 vCPUs (AMD EPYC), summing to 69 s.", "BoltzTraP2, band interpolation and Boltzmann transport (8 atoms, 2 bands, 530 irreducible k-points): 13 s on 4 vCPUs (Intel Xeon).", "Together these used 21 vCPU-minutes."]}}